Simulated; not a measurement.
{"formula": "ScMnPt6", "space_group": "P4/mmm", "property": "Bader charges", "method": {"name": "r²SCAN, with Bader's analysis of the density", "program": "our DFT code", "known_error": "In our tests on over 100 crystals, our DFT code's and VASP's mean charges of an element differed by 0.01 e in the median, and by about 0.3 e at most, in perchlorates, where our DFT code's match a calculation with all the electrons."}, "notes": ["Sites are numbered by element in the order of the structure's list, and are given only where an element's atoms differ by 0.05 e or more.", "A Bader charge is not an oxidation state: in a salt it's usually smaller, and in an alloy it also counts how the atoms share the space.", "Our own script averages the atoms' charges, and gives any maximum of the density on a bond between two like atoms of a non-metal or metalloid to those atoms.", "Electrons between the atoms, as in an electride, count as an atom's unless the density has a maximum there.", "The values leave out spin–orbit coupling.", "The remaining notes are on the crystal's structure and ground state.", "r²SCAN can give a metal moments that are too large, or that the real one lacks, and can choose the wrong order."], "structure": {"cell": {"a": 3.942, "c": 7.91}, "sites": [["Sc", "1a", 0, 0, 0], ["Mn", "1b", 0, 0, 0.5], ["Pt", "1c", 0.5, 0.5, 0], ["Pt", "1d", 0.5, 0.5, 0.5], ["Pt", "4i", 0, 0.5, 0.2541]], "relaxed_in": "r²SCAN", "starting_structure": "a calculated one from the Alexandria database"}, "values": {"mean_charges_e": {"Sc": 1.72, "Mn": 1.12, "Pt": -0.47}, "charges_of_unlike_sites_e": {"Pt1": -0.56, "Pt2": -0.38, "Pt3": -0.47}, "mean_basin_volumes_Å3": {"Sc": 9.0, "Mn": 9.7, "Pt": 17.4}}, "ground_state": {"method": "r²SCAN", "program": "our DFT code", "energy_above_hull_meV_per_atom": 7, "magnetic_order": "ferromagnetic"}, "run_times": {"this_property": ["Our DFT code, r²SCAN single point with Bader charges (8 atoms, 800 k-points, spin-polarised): 92 s on 4 vCPUs (AMD EPYC)."]}}